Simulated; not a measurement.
{"formula": "RbZnPO4", "space_group": "P2_1", "property": "Bader charges", "method": {"name": "r²SCAN, with Bader's analysis of the density", "program": "our DFT code", "known_error": "In our tests on over 100 crystals, our DFT code's and VASP's mean charges of an element differed by 0.01 e in the median, and by about 0.3 e at most, in perchlorates, where our DFT code's match a calculation with all the electrons."}, "notes": ["A Bader charge is not an oxidation state: in a salt it's usually smaller, and in an alloy it also counts how the atoms share the space.", "Our own script averages the atoms' charges, and gives any maximum of the density on a bond between two like atoms of a non-metal or metalloid to those atoms.", "The remaining notes are on the crystal's structure and ground state.", "The gap in r²SCAN is typically 20 to 30% too narrow, by our tests."], "values": {"mean_charges_e": {"Rb": 0.89, "Zn": 1.39, "P": 3.87, "O": -1.54}, "mean_basin_volumes_Å3": {"Rb": 26.3, "Zn": 10.9, "P": 2.8, "O": 16.6}}, "structure": {"cell": {"a": 8.886, "b": 5.412, "c": 8.906, "beta": 90.34}, "sites": [["Rb", "2a", 0.0028, 0, 0.3124], ["Rb", "2a", 0.4902, 0.462, 0.801], ["Zn", "2a", 0.1706, 0.009, 0.9078], ["Zn", "2a", 0.3252, 0.465, 0.4233], ["P", "2a", 0.1906, 0.5066, 0.0985], ["P", "2a", 0.3063, 0.9729, 0.5785], ["O", "2a", 0.0333, 0.4761, 0.1682], ["O", "2a", 0.203, 0.3605, 0.9501], ["O", "2a", 0.221, 0.2157, 0.5439], ["O", "2a", 0.2239, 0.7606, 0.4961], ["O", "2a", 0.2236, 0.7831, 0.0693], ["O", "2a", 0.3095, 0.406, 0.2096], ["O", "2a", 0.3095, 0.9237, 0.7489], ["O", "2a", 0.4667, 0.998, 0.5192]], "relaxed_in": "r²SCAN", "starting_structure": "a calculated one from the Materials Project"}, "ground_state": {"method": "r²SCAN", "program": "our DFT code", "energy_above_hull_meV_per_atom": 0, "magnetic_order": "none"}, "run_times": {"this_property": ["Our DFT code, r²SCAN single point with Bader charges (28 atoms, 90 k-points): 27 s on 16 vCPUs (AMD EPYC)."]}}